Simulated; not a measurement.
{"material": "amorphous SiO₂/largely crystalline HfO₂ with an oxide layer of 50% Be and 50% Ge", "family": "dipole layers between amorphous silica and largely crystalline hafnia", "design": {"dopant": "Be", "codopant": "Ge", "share": 50}, "added_cations_1e14_per_cm2": {"Be": 3.63, "Ge": 3.63}, "method": "Learned potentials made this structure. NEP89 quenched the two films, and PET-MAD relaxed them, and then, with every mass set to 25 u, melted the middle of the stack at 5000 K, held it at 3200 K for 4.5 ps, cooled it to 1400 K in 9 ps and then to 100 K, and relaxed it. r²SCAN at 500 eV (PAW, Γ point, dipole correction) then relaxed it for up to 12 steps, towards 0.12 eV/Å. Atoms tagged 0 stayed where the potentials put them, and those tagged 2 moved as one body. The undoped stacks' and crystalline oxides' values were calculated beforehand in the DFT code, with the same PAW files. A threshold shift is the vacuum step of a blank, which is the same stack with a layer of HfO₂, less this stack's.", "check_against_measurements": "This method missed its check: for six elements, differences between mean shifts were 0.32 V off, where 0.25 was allowed and predicting no change gives 0.44. That supports a large change's direction, and not its size. The other quantities are unchecked. No measured shift was compared for Be. No measured shift was compared for Ge.", "limits": "There is no silicon channel, gate metal or fixed charge, and the layer was put at the interface by hand. The potentials have no explicit long-range electrostatics. PET-MAD's energies favour large dipoles more than r²SCAN's do, so it probably exaggerates differences between layers. The slab's free faces can set its gap. The melt's height is fixed by an assumed volume for each oxide, which the added thickness mostly repeats.", "note": "This is one small glass. Its step scatters from glass to glass by 0.6 to 1.2 V, depending on the layer, so only the mean of many is a prediction. A state's shares are as the DFT code divides it among the atoms, and another division would give other shares.", "zero_of_the_shifts": "The blank only adds HfO₂ to HfO₂, which should shift nothing, yet its vacuum step lies 0.26 ± 0.05 V from that of the stack with no layer, for an unknown cause. So the zero of these shifts is unsure by about that much, and those from the blank were mostly more negative than the measured ones.", "threshold_shift_of_all_cells_V": {"mean": 0.158, "standard_error": 0.072, "cells": 126, "mean_from_the_stack_with_no_layer": 0.423}, "r2SCAN": {"vacuum_step_hafnia_less_silica_eV": -2.179, "slab_gap_eV": 3.743, "highest_filled_state_shares": {"O": 0.94, "Si": 0.02, "Hf": 0.0, "Ge": 0.02, "Be": 0.02}, "lowest_empty_state_shares": {"O": 0.47, "Si": 0.01, "Hf": 0.33, "Ge": 0.19, "Be": 0.0}, "threshold_shift_V": 0.635, "largest_force_left_eV_per_angstrom": 0.08, "dopants": {"Be": {"effective_coordination_number": 2.92, "oxygen_bond_angstrom": 1.552, "share_of_its_oxygens_on_Si": 0.58, "share_of_its_oxygens_on_Hf": 0.58}, "Ge": {"effective_coordination_number": 4.03, "oxygen_bond_angstrom": 1.776, "share_of_its_oxygens_on_Si": 0.35, "share_of_its_oxygens_on_Hf": 0.71}}, "Si_O_Si_bridges": 36, "oxygens_on_one_Si": 24, "O_O_bonds": 0}, "structure_from_the_learned_potentials": {"cell_angstrom": [10.5, 10.5, 28.0], "elements": "O Si Si Si O O O Si O O O O O O O Si O O Si Si O O Si O O Si O O Si O Si O Si O Si O O O Si O O O O O Si Si O O O Si O O O O Si O O Si O O O O O Si O Si O Si Si Si O O O O O Hf O Hf O O Hf Hf Hf Hf Hf O O O Hf O O O O Hf O Hf O O O O O O O O O O O O O Hf O Hf Hf O Hf Hf O O O O Hf Hf O O O Hf O O Hf O Hf Hf Hf O O O Hf O O O O Hf O O O Ge O O O Ge O Be Ge O Be O Be Ge O O Be O O O", "tags": "11101010011010101100010010001110100001111110111101101010100001010011101011112111111121212122222122121222122212212221111121112221112222112212212111111111111111111111", "positions_angstrom": [[1.629, 9.208, 12.228], [5.898, 9.543, 10.165], [4.63, 6.722, 11.24], [6.634, 8.382, 7.384], [6.84, 10.047, 11.41], [3.826, 2.789, 8.699], [5.013, 8.197, 10.589], [9.465, 2.589, 8.152], [0.504, 2.255, 7.688], [1.322, 1.509, 12.511], [4.017, 6.921, 12.731], [0.215, 10.23, 7.646], [10.286, 4.811, 14.521], [9.564, 5.928, 5.964], [2.956, 4.522, 14.547], [0.152, 10.073, 6.01], [3.417, 1.85, 11.09], [7.691, 3.956, 11.064], [8.408, 1.641, 5.715], [4.251, 2.934, 7.159], [5.741, 6.997, 7.386], [5.064, 0.399, 9.704], [5.97, 5.375, 7.307], [7.142, 5.053, 6.243], [5.95, 5.746, 11.162], [5.689, 0.572, 5.977], [8.088, 7.968, 6.841], [10.138, 7.206, 8.275], [2.096, 5.114, 10.7], [0.376, 7.196, 13.315], [6.31, 4.407, 10.308], [8.391, 1.663, 7.35], [4.518, 1.923, 9.924], [6.766, 9.087, 8.826], [2.854, 0.858, 6.023], [1.548, 0.157, 5.351], [4.211, 0.313, 5.307], [1.288, 0.961, 9.879], [10.361, 6.854, 9.809], [6.989, 2.429, 17.005], [8.516, 1.438, 12.424], [9.26, 2.293, 9.715], [5.604, 2.974, 10.466], [4.683, 4.481, 6.86], [3.725, 3.398, 15.376], [8.885, 4.906, 11.629], [8.473, 5.942, 12.807], [1.288, 6.135, 9.76], [3.076, 2.492, 6.098], [5.073, 6.661, 18.19], [10.226, 8.105, 10.869], [6.43, 4.784, 8.743], [9.317, 5.745, 10.343], [9.149, 4.119, 7.755], [3.293, 9.876, 15.946], [2.651, 0.53, 7.633], [1.665, 5.3, 12.221], [9.586, 7.378, 6.742], [9.504, 0.503, 5.316], [8.792, 3.213, 5.316], [6.974, 1.133, 5.126], [6.037, 1.555, 13.169], [6.045, 9.573, 6.471], [7.145, 0.52, 12.707], [5.433, 1.809, 7.014], [8.686, 4.574, 6.262], [1.656, 3.555, 10.436], [1.826, 2.033, 10.985], [0.174, 8.544, 12.366], [1.196, 0.878, 8.267], [3.967, 0.061, 12.88], [10.424, 8.464, 5.844], [8.187, 2.455, 19.278], [3.622, 6.091, 17.641], [0.536, 2.79, 15.634], [8.587, 6.597, 17.481], [10.281, 1.322, 21.058], [3.421, 4.103, 18.772], [5.025, 2.852, 19.166], [10.28, 7.905, 17.347], [9.646, 2.684, 14.003], [1.617, 6.838, 17.429], [10.335, 9.349, 18.755], [6.728, 9.23, 18.631], [6.781, 5.101, 22.447], [1.98, 2.651, 19.14], [5.032, 9.053, 22.811], [2.079, 10.063, 14.848], [5.033, 7.685, 21.341], [2.928, 8.646, 17.032], [3.277, 3.85, 20.861], [6.781, 6.569, 21.052], [10.284, 3.85, 20.864], [10.281, 5.099, 22.45], [3.279, 1.321, 21.056], [8.68, 1.405, 17.575], [5.028, 3.804, 22.812], [1.534, 9.05, 22.813], [5.404, 5.304, 18.996], [10.28, 6.569, 21.057], [3.612, 5.676, 10.44], [1.533, 3.803, 22.824], [1.53, 0.992, 22.874], [8.531, 0.996, 22.872], [5.14, 10.341, 18.736], [8.527, 6.248, 22.87], [6.788, 3.848, 20.864], [5.032, 0.994, 22.866], [3.095, 0.564, 17.063], [5.032, 2.435, 21.34], [6.788, 9.098, 20.858], [1.466, 1.738, 17.417], [1.53, 7.684, 21.338], [1.53, 6.246, 22.871], [8.532, 7.686, 21.339], [8.991, 9.729, 15.174], [7.377, 9.79, 16.591], [8.944, 1.202, 15.238], [7.402, 4.918, 16.936], [1.597, 8.058, 19.193], [10.281, 10.346, 22.444], [3.238, 9.662, 18.818], [8.465, 10.397, 18.881], [1.741, 6.8, 15.511], [3.283, 6.57, 21.056], [6.783, 10.35, 22.443], [10.283, 9.099, 20.857], [1.432, 0.14, 18.938], [6.819, 3.801, 18.763], [8.458, 7.86, 19.118], [1.53, 2.437, 21.347], [8.533, 2.439, 21.345], [3.28, 10.346, 22.443], [8.536, 3.804, 22.822], [10.213, 2.784, 18.044], [10.285, 0.153, 17.04], [3.28, 5.098, 22.448], [6.785, 1.32, 21.053], [7.939, 3.591, 14.439], [5.033, 6.246, 22.874], [8.534, 9.053, 22.814], [2.451, 6.203, 13.746], [3.28, 9.098, 20.856], [4.823, 7.911, 19.212], [8.753, 7.308, 15.359], [9.535, 6.34, 14.13], [4.805, 9.728, 15.48], [1.481, 5.198, 18.937], [3.804, 2.005, 14.635], [6.871, 3.7, 15.757], [2.989, 3.287, 16.886], [0.272, 4.32, 15.888], [2.305, 0.048, 13.132], [8.761, 5.156, 19.03], [4.61, 1.276, 13.538], [9.763, 3.611, 12.12], [8.812, 2.479, 11.154], [10.366, 4.382, 18.893], [7.255, 9.974, 14.074], [10.401, 5.297, 17.082], [6.281, 9.875, 15.37], [5.202, 4.073, 15.641], [9.746, 9.426, 13.357], [6.427, 7.315, 17.49]]}, "structure_after_r2SCAN": {"cell_angstrom": [10.5, 10.5, 28.0], "elements": "O Si Si Si O O O Si O O O O O O O Si O O Si Si O O Si O O Si O O Si O Si O Si O Si O O O Si O O O O O Si Si O O O Si O O O O Si O O Si O O O O O Si O Si O Si Si Si O O O O O Hf O Hf O O Hf Hf Hf Hf Hf O O O Hf O O O O Hf O Hf O O O O O O O O O O O O O Hf O Hf Hf O Hf Hf O O O O Hf Hf O O O Hf O O Hf O Hf Hf Hf O O O Hf O O O O Hf O O O Ge O O O Ge O Be Ge O Be O Be Ge O O Be O O O", "tags": "11101010011010101100010010001110100001111110111101101010100001010011101011112111111121212122222122121222122212212221111121112221112222112212212111111111111111111111", "positions_angstrom": [[1.905, 9.278, 11.993], [5.952, 9.585, 10.152], [4.778, 6.746, 11.16], [6.634, 8.382, 7.384], [6.976, 10.049, 11.34], [3.826, 2.789, 8.699], [5.07, 8.243, 10.558], [9.465, 2.589, 8.152], [0.504, 2.255, 7.688], [1.444, 1.555, 12.486], [4.195, 6.936, 12.657], [0.215, 10.23, 7.646], [10.737, 4.821, 14.299], [9.564, 5.928, 5.964], [3.297, 4.441, 14.281], [0.152, 10.073, 6.01], [3.471, 1.898, 11.076], [7.808, 3.968, 11.038], [8.408, 1.641, 5.715], [4.251, 2.934, 7.159], [5.741, 6.997, 7.386], [5.134, 0.45, 9.704], [5.97, 5.375, 7.307], [7.142, 5.053, 6.243], [6.112, 5.798, 11.138], [5.689, 0.572, 5.977], [8.088, 7.968, 6.841], [10.138, 7.206, 8.275], [2.251, 5.135, 10.535], [0.692, 7.269, 13.215], [6.414, 4.428, 10.311], [8.391, 1.663, 7.35], [4.584, 1.967, 9.916], [6.766, 9.087, 8.826], [2.854, 0.858, 6.023], [1.548, 0.157, 5.351], [4.211, 0.313, 5.307], [1.321, 0.98, 9.88], [10.538, 6.819, 9.742], [7.382, 2.405, 16.779], [8.776, 1.354, 12.312], [9.286, 2.24, 9.687], [5.654, 3.023, 10.494], [4.683, 4.481, 6.86], [4.082, 3.357, 15.139], [9.074, 4.851, 11.545], [8.746, 5.919, 12.719], [1.492, 6.17, 9.566], [3.076, 2.492, 6.098], [5.477, 6.654, 17.954], [10.44, 8.068, 10.796], [6.43, 4.784, 8.743], [9.559, 5.662, 10.273], [9.149, 4.119, 7.755], [3.661, 9.847, 15.719], [2.651, 0.53, 7.633], [1.778, 5.341, 12.037], [9.586, 7.378, 6.742], [9.504, 0.503, 5.316], [8.792, 3.213, 5.316], [6.974, 1.133, 5.126], [6.353, 1.505, 13.184], [6.045, 9.573, 6.471], [7.418, 0.462, 12.628], [5.433, 1.809, 7.014], [8.686, 4.574, 6.262], [1.755, 3.587, 10.296], [1.89, 2.093, 10.917], [0.479, 8.582, 12.226], [1.196, 0.878, 8.267], [4.24, 0.063, 12.666], [10.424, 8.464, 5.844], [8.588, 2.469, 19.043], [4.029, 6.081, 17.414], [0.93, 2.768, 15.446], [8.956, 6.578, 17.265], [10.697, 1.337, 20.818], [3.832, 4.11, 18.538], [5.427, 2.854, 18.931], [10.671, 7.884, 17.145], [10.081, 2.569, 13.813], [2.008, 6.827, 17.243], [10.737, 9.353, 18.523], [7.13, 9.231, 18.406], [7.197, 5.116, 22.206], [2.401, 2.658, 18.909], [5.448, 9.068, 22.571], [2.41, 10.034, 14.66], [5.448, 7.7, 21.101], [3.306, 8.627, 16.812], [3.692, 3.866, 20.621], [7.196, 6.584, 20.812], [10.7, 3.865, 20.624], [10.696, 5.114, 22.209], [3.695, 1.336, 20.815], [9.085, 1.406, 17.359], [5.444, 3.819, 22.571], [1.949, 9.065, 22.572], [5.817, 5.311, 18.78], [10.696, 6.584, 20.816], [3.789, 5.676, 10.349], [1.949, 3.818, 22.583], [1.946, 1.007, 22.633], [8.946, 1.011, 22.632], [5.546, 10.341, 18.526], [8.943, 6.263, 22.63], [7.204, 3.863, 20.623], [5.448, 1.009, 22.625], [3.503, 0.54, 16.841], [5.447, 2.45, 21.1], [7.204, 9.113, 20.618], [1.886, 1.736, 17.194], [1.946, 7.699, 21.098], [1.946, 6.261, 22.63], [8.947, 7.702, 21.098], [9.374, 9.689, 15.034], [7.739, 9.756, 16.407], [9.313, 1.17, 15.074], [7.759, 4.896, 16.697], [2.011, 8.073, 18.974], [10.697, 10.362, 22.204], [3.643, 9.664, 18.585], [8.87, 10.4, 18.665], [2.106, 6.764, 15.346], [3.698, 6.585, 20.816], [7.199, 10.365, 22.202], [10.699, 9.114, 20.617], [1.834, 0.146, 18.713], [7.214, 3.792, 18.518], [8.85, 7.86, 18.894], [1.946, 2.452, 21.107], [8.949, 2.454, 21.105], [3.696, 10.361, 22.202], [8.952, 3.819, 22.582], [10.627, 2.757, 17.847], [10.675, 0.123, 16.816], [3.696, 5.114, 22.207], [7.2, 1.336, 20.813], [8.409, 3.57, 14.276], [5.448, 6.261, 22.633], [8.95, 9.068, 22.574], [2.669, 6.122, 13.582], [3.696, 9.113, 20.616], [5.219, 7.904, 18.973], [9.12, 7.286, 15.195], [9.887, 6.311, 13.961], [5.167, 9.69, 15.246], [1.877, 5.198, 18.725], [4.052, 1.928, 14.47], [7.255, 3.655, 15.512], [3.389, 3.29, 16.666], [0.655, 4.296, 15.671], [2.578, 0.076, 12.957], [9.157, 5.151, 18.808], [4.912, 1.202, 13.432], [9.956, 3.543, 11.97], [8.96, 2.422, 11.123], [10.762, 4.374, 18.646], [7.617, 9.888, 13.93], [10.78, 5.252, 16.868], [6.652, 9.8, 15.196], [5.583, 3.993, 15.339], [10.1, 9.507, 13.211], [6.828, 7.304, 17.258]]}, "run_times": ["melt and quench of 2 cells with the learned potential PET-MAD, 64 runs (164 atoms): 3,076 to 6,267 s each on 4 vCPUs (AMD EPYC).", "r²SCAN relaxation, 128 runs (164 atoms): 103 to 547 s each on 16 vCPUs (AMD EPYC, Intel Xeon).", "HSE06 single point, 4 runs (164 atoms): 415 to 1,285 s each on 16 vCPUs (AMD EPYC, Intel Xeon)."]}